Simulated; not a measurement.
{"formula": "Sn3N4", "space_group": "Fd-3m", "property": "point defect", "of": {"defect": "O on N's site"}, "method": {"name": "HSE06 supercell at one k-point, with the atoms held where r²SCAN left them after a search in PBEsol, and corrected for its size", "program": "VASP 6.6.1, with our DFT code for the band gap and the permittivities, and pydefect 0.10.1 for the correction"}, "notes": ["Charges from +1 to −1 were calculated, in a supercell of 84 atoms whose images lie 11.1 Å apart. There, at one mean-value k-point, away from Γ, VASP relaxed ten defect structures with PBEsol, and then, with r²SCAN, the best at each charge that the defect held. A relaxation stops, often at its first step in the second functional, once it is predicted to gain under 4 meV more in the first or 8 meV in the second, and that gain is counted. One that runs out of steps may have up to 50 meV left. The size correction (after Kumagai and Oba) uses a static permittivity of 15.4.", "Only the nearest neighbours are listed, so longer bonds may be left out.", "A shallow level's depth isn't the hybrid's own, since the model takes its mass and permittivity from the study in r²SCAN."], "caution": "Some of these results are doubtful; see the notes after them.", "structure": {"origin_choice": 2, "cell": {"a": 9.037}, "sites": [["Sn", "8a", 0.125, 0.125, 0.125], ["Sn", "16d", 0.5, 0.5, 0.5], ["N", "32e", 0.259, 0.259, 0.259]], "relaxed_in": "r²SCAN", "starting_structure": "a calculated one from the Materials Project"}, "values": {"host_band_gap_eV": 1.64, "stable_charges": [1, 0], "transition_levels": [{"charges": "+1/0", "above_valence_band_eV": 1.64, "below_conduction_band_eV": 0.0, "kind": "shallow donor"}]}, "ground_state": {"method": "r²SCAN", "program": "our DFT code", "energy_above_hull_meV_per_atom": 89, "magnetic_order": "none"}, "notes_on_the_results": {"notes": ["VASP then ran HSE06 on two of the defect's structures and on the perfect cell, with the atoms held. Those are the states that were stable in r²SCAN or might become so, and the hybrid hasn't tested any other charge. The valence-band top is the perfect cell's highest level, moved by r²SCAN's step from its k-point to the true top, and the gap of 1.6 eV is HSE06's by our DFT code. These values leave out spin–orbit coupling, which hardly changes the ground state's gap.", "As the Fermi level rises through the gap, the defect's charge goes from +1 to 0. (+1/0) is shallow: no deeper state of its electron was found, and a hydrogen-like model with a calculated band mass of 0.13 free-electron masses binds it by under 0.01 eV. No negative state was found to be stable in the gap.", "Counting from the valence-band top, the study from r²SCAN's energies, in the same gap, has (+1/0) shallow, under 0.01 eV from the conduction-band bottom by a hydrogen-like model.", "At a charge of +1, it has 4 Sn at 2.13 to 2.27 Å, where N had 4 Sn at 2.10 to 2.18 Å.", "In HSE06 some of the charge is in a band at a charge of 0, so that state is left out.", "At a charge of −1 the extra electrons spread widely from each of the search's usual starting structures that settled in PBEsol, whose conduction band lies too low. So four distorted starting structures were relaxed again at a k-point where that band lies 0.99 eV higher. None gave a settled structure with those electrons localised in the gap. A DX centre isn't ruled out.", "These further numbers aren't settled. A state at a charge of 0 isn't counted, since some of the charge is in a band. If it is counted, then by HSE06's own states, at +1 and 0, (+1/0) lies 0.93 eV inside the conduction band. The energy of so spread an electron depends on the cell. At its one k-point, the perfect crystal's lowest empty level lies 1.26 eV above the conduction-band bottom, and the electron gains up to 0.12 eV by exchange with itself.", "The remaining notes are on the crystal's structure and ground state.", "At its size, the gap in r²SCAN is typically 20 to 40% too narrow, by our tests, and can be under half the real one."], "on_the_method": {"known_error": "Twenty donors' levels were 0.13 eV from measured ones on average, but the eight deeper than 0.1 eV were 0.3 off and the worst 1.2."}}, "run_times": {"this_property": ["Our DFT code, HSE06 single point with band energies (14 atoms, 5×5×5 k-mesh, bands at 1 k-point): 50 s on 16 vCPUs (AMD EPYC).", "Our DFT code, r²SCAN single point with band energies (14 atoms, 5×5×5 k-mesh, bands at 4 k-points): 6 s on 4 vCPUs (AMD EPYC).", "Our DFT code, r²SCAN DFPT Γ-point phonons, permittivity and Born charges with their ground state (14 atoms, 5×5×5 k-mesh, 7×7×7 k-mesh for the density and further k-points of its own for the field's response): 85 s on 4 vCPUs (AMD EPYC 9R45).", "pydefect, finite-size charge corrections, 10 runs: 2 to 3 s each on 4 vCPUs, summing to 28 s.", "Its runs, timed or not, include those on the perfect crystal, and the semilocal search for the defect's structures."]}}